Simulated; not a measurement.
{"property": "binding of a point defect to a dislocation", "host": "SiC", "host_structure": "zinc-blende", "dislocation": "Lomer edge dislocation", "burgers_vector": "1/2⟨110⟩, 3.08 Å long", "line": "⟨110⟩", "glide_plane": "{001}", "core": "C core", "form": "5/7 ring (rings as seen along the line)", "defect": "interstitial O", "series": ["Interstitials at the Lomer edge dislocation (C core) in 3C-SiC, by defect", "Interstitial O at the dislocations of 3C-SiC, by dislocation"], "definition": "The defect's energy in the perfect crystal less that at its best place found at the core, each over the same cell without it, so that a positive value means attraction. The defect is defined by the atoms added and removed, and may take any shape. The main value has the Fermi level at the middle of each method's own gap, and on each side the charge that HSE06 makes stable there, among those found. The cores' own bands keep their filling.", "cell": "A periodic cell of 560 atoms, 12.3 Å long along the line, has two straight dislocations of opposite sign. Each lies 15 Å from the nearest other, and the cell was strained to cancel its mean stress, except along the line. The two cores are chemically unlike. One dislocation takes the defect.", "method": "Plane-wave PAW DFT in our DFT code, at 0 K, with no vibrations or spin–orbit coupling. Every run has a cutoff of 330 eV (the middle of its fade, and below the program's default for many elements) and Gaussian smearing of 0.01 eV. r²SCAN relaxed the structures, at its own lattice. The values in HSE06 and a dielectric-dependent r²SCAN hybrid (15.3% exact exchange, which is 1/ε∞ in r²SCAN) are single points on those. Each supercell's energy follows our DFT code's search for lower electronic states, magnetic ones included. The reference is a perfect supercell of 576 atoms with the same length along the line. Forces are under 0.02 eV/Å, at the k-point (¼, ¼, ¼). Charged cells have Kumagai and Oba's correction, with r²SCAN's static permittivity (a mean of 9.8), and the two cells are aligned by the potential at the atoms farthest from the cores. A charge counts only where our own test finds its carriers bound to the defect, and not spread through the cell or along a core. A carrier that only a hybrid's own relaxation would trap is missed.", "search": "At the core the learned potential PET-MAD made 94 relaxations, from unlike hollows and other places and from random leaps. At each charge of the main search another learned potential relaxed 74 starts. In 40 more in all, the interstitial had changed places with a near atom. DFT relaxed 8 structures: the lowest of those, and at other charges its own lowest and some with a bond opened. The perfect crystal was searched likewise, with 15 in DFT.", "known_errors": "This kind of calculation missed its small check against measurements. In Si, r²SCAN binds neutral O 44% and neutral B 90% more strongly than measured, and neutral Au 53% more weakly, though measurements average over sites. A weaker check of sites, mostly against images of nitride alloys, passed with 9 of 10: in eight cases in GaN, AlN and diamond (four from one experiment) r²SCAN puts the solute on the observed side of the core, as its size alone would, and in GaN it picks the dislocation that gathers more Al, but not the one that gathers more Mg. Binding energies in other hosts, and the charge levels, are unchecked. In 15 repeats, a cell with 1.8 times the atoms changed r²SCAN's binding by 0.025 eV (3%) on average, and by up to 0.08 eV (20%) for a charged dopant in GaAs. In 5, a longer line changed it by 0.016 eV (1%) on average. In 29 random cases, two searches from different seeds, one twice as wide and neither with exchanges of atoms, gave main values within 0.05 eV in 25. For a vacancy and an interstitial in SiC they differed by 0.6 and 0.7 eV (19 and 66%). In 6 cases the energy at some charge differed by over 0.1 eV, so the other charges and the levels are less sure. On 67 bindings in 14 semiconductors, r²SCAN in VASP differed by 0.024 eV (2%) on average, and at most by 0.18 eV (43%), for Cu in InP. That leaves out five in which VASP ended in another spin state, and those in which it gave no value. In 58 tests of r²SCAN, PBEsol and RPBE on small cells, these settings gave forces within 0.5% of those at 600 eV with the default cores.", "doubts": ["Some of these results are doubtful; see the notes after them."], "charge": {"at_the_core": 0, "in_the_perfect_crystal": 0}, "binding_energy_eV": {"r²SCAN": 4.26, "HSE06": 4.2, "dielectric-dependent r²SCAN hybrid": 4.27}, "agreement": "All find attraction. They span 0.07 eV, or 2% of their mean size.", "by_charge": {"+2": {"r²SCAN at the core": "leaves holes in a band", "r²SCAN in the perfect crystal": "leaves holes in a band"}, "+1": {"r²SCAN at the core": "not calculated", "r²SCAN in the perfect crystal": "1 C + 2 Si at 1.40–1.75 Å, 1.0 μB"}, "0": {"r²SCAN at the core": "2 Si at 1.63 Å, 0.0 μB", "r²SCAN in the perfect crystal": "1 C + 1 Si at 1.40–1.58 Å, 0.0 μB", "binding_eV": {"r²SCAN": 4.26, "HSE06": 4.2}}, "−1": {"r²SCAN at the core": "not calculated", "r²SCAN in the perfect crystal": "4 Si + 1 C at 1.78–2.16 Å, 1.0 μB, and metastable, as freeing carriers to a band gains 1.57 eV"}, "−2": {"r²SCAN at the core": "4 Si at 1.82–1.90 Å, 0.0 μB, but not stable while the clean core is neutral, so the core itself may hold these carriers", "r²SCAN in the perfect crystal": "4 Si at 1.79 Å, 0.0 μB, and metastable, as freeing carriers to a band gains 0.49 eV"}}, "charge_levels": {"about": "Transitions between the charges that count, in eV above the perfect crystal's valence edge, so with no shallow, hydrogen-like ones. HSE06 has only the charges that r²SCAN makes stable in or near its gap, at the core or in the crystal. The core's are given only within the window in which the clean core stays neutral, as judged by the clean array's bands and by opening a bond to trap two carriers.", "r²SCAN": {"crystal's_gap": 1.72, "in_the_perfect_crystal": {"+1/0": 0.09}, "window": [0.34, 1.66], "at_the_core": "none found", "binding_eV_with_the_Fermi_level_at_the_window's_ends": [4.26, 4.26]}, "HSE06": {"crystal's_gap": 2.23, "in_the_perfect_crystal": {"+1/0": 0.41}, "window": [0.34, 2.18], "at_the_core": "none found", "binding_eV_with_the_Fermi_level_at_the_window's_ends": [4.13, 4.2]}}, "by_place": {"about": "r²SCAN's binding at each unlike place that it relaxed, with the charge 0 there and in the perfect crystal. ", "columns": ["x from the core's middle (Å)", "y", "the clean site's volume (% over the crystal's)", "nearest atoms", "binding (eV)"], "rows": [[0.0, -0.7, 5.5, "2 Si at 1.63 Å", 4.26], [-0.7, -2.1, 12.0, "1 C + 1 Si at 1.45–1.62 Å", 3.44], [-3.0, -0.4, 2.1, "1 C + 1 Si at 1.40–1.60 Å", 2.89]]}, "structures_in_r²SCAN": {"about": "Of the main states. Atoms are given in Å from the guest, with z along the line, and at the core y normal to {001}. The crystal's nearest neighbours are 1.89 Å apart. An interstitial's clean site is the six nearest atoms of the clean cell. A Löwdin charge depends on its basis, and suits only a comparison of the two places.", "clean_core": {"period_ang": 3.08, "in_6.16_ang_of_line": {"rings_of_3_4_5_or_7_atoms": {"5": 4, "7": 4}, "atoms_without_their_four_usual_neighbours": {"C bonded to 1 C and 3 Si": 4}}, "shortest_and_longest_bonds_ang": {"Si–C": [1.79, 2.07], "C–C": [1.64, 1.64]}, "least_and_greatest_bond_angle_deg": [92, 129]}, "at_the_core": {"ang_from_the_core's_middle": 0.7, "side": "away from the extra half-plane (stretched)", "clean_site's_Voronoi_volume_percent_over_the_crystal's": 5.5, "electron's_potential_energy_at_the_clean_site_over_the_far_atoms'_eV": -0.53, "nearest_atoms": "2 Si at 1.63 Å", "host_atoms_that_moved_over_0.3_bonds": 2, "Lowdin_charge_e": -0.82, "moment_added_to_the_cell_muB": 0.0, "atoms": ["O 0.00 0.00 0.00", "Si 1.53 -0.56 0.00", "Si -1.53 -0.56 0.00", "C 2.26 1.07 0.00", "C -2.26 1.07 0.00", "C -1.70 -1.52 -1.59", "C -1.70 -1.52 1.59", "C 1.70 -1.52 -1.59", "C 1.70 -1.52 1.59", "Si -1.46 2.10 -1.51", "Si 1.46 2.10 -1.51", "Si -1.46 2.10 1.51", "Si 1.46 2.10 1.51", "Si 0.00 -2.58 -1.60", "Si 0.00 -2.57 1.60", "C 0.81 1.13 -3.04", "C -0.81 1.13 -3.04", "C -0.81 1.13 3.04", "C 0.81 1.13 3.04"]}, "in_the_perfect_crystal": {"nearest_atoms": "1 C + 1 Si at 1.40–1.58 Å", "host_atoms_that_moved_over_0.3_bonds": 0, "Lowdin_charge_e": -0.58, "moment_added_to_the_cell_muB": 0.0, "relaxation_volume_from_the_cell's_pressure_ang3": 10.3, "atoms": ["O 0.00 0.00 0.00", "C -0.25 1.31 -0.43", "Si -0.23 -1.51 -0.40", "Si 1.58 1.62 -0.42", "Si -1.16 1.62 1.16", "C 0.68 -1.90 1.19", "C -2.05 -1.79 -0.43", "C 0.65 -1.79 -1.99", "C 2.40 0.84 1.11", "C -0.24 0.84 2.64", "Si -1.16 1.55 -2.01", "Si 2.40 -1.09 1.12", "Si -0.23 -1.09 2.64", "C 2.40 0.83 -1.94", "C -2.88 0.83 1.11", "Si -2.88 -1.07 1.11", "Si 2.41 -1.07 -1.94"]}}, "notes_on_the_results": {"doubts": ["So whatever happens over about 5 Å from a core may owe more to the cell than to a lone dislocation."]}, "run_times": ["r²SCAN relaxation of the host alone in the dipole's cell, with a search for lower electronic states, in our DFT code (560 atoms): 261 s on 16 vCPUs (AMD EPYC).", "a search of a defect's sites and shapes, with the learned potential PET-MAD, 2 runs (560 to 576 atoms): 459 to 1,992 s each on 16 vCPUs (AMD EPYC).", "r²SCAN relaxation of the defect in the dipole's cell, with a search for lower electronic states, in our DFT code, 8 runs (561 atoms): 19 to 29 s each on one H100.", "relaxations with a learned potential, and not DFT, 12 runs (561 to 577 atoms): 7 to 26 s each on one shared H100.", "r²SCAN relaxation of the host after the guest has left, in the dipole's cell, with a search for lower electronic states, in our DFT code, 2 runs (560 atoms): 19 s each on one H100.", "HSE06 single point of the defect in the dipole's cell, with a search for lower electronic states, in our DFT code (561 atoms): 31 s on one H100.", "HSE06 single point of the host alone in the dipole's cell, with a search for lower electronic states, in our DFT code (560 atoms): 32 s on one H100.", "r²SCAN relaxation of carriers that the clean core traps, in the dipole's cell, with a search for lower electronic states, in our DFT code, 2 runs (560 atoms): 290 to 336 s each on 16 vCPUs (AMD EPYC).", "dielectric-dependent r²SCAN hybrid single point of the defect in the dipole's cell, with a search for lower electronic states, in our DFT code (561 atoms): 39 s on one H100.", "dielectric-dependent r²SCAN hybrid single point of the host alone in the dipole's cell, with a search for lower electronic states, in our DFT code (560 atoms): 39 s on one H200.", "r²SCAN relaxation of the host alone in the perfect supercell, with a search for lower electronic states, in our DFT code (576 atoms): 245 s on 16 vCPUs (AMD EPYC).", "r²SCAN relaxation of the defect in the perfect supercell, with a search for lower electronic states, in our DFT code, 15 runs (577 atoms): 19 to 80 s each on one H100.", "HSE06 single point of the defect in the perfect supercell, with a search for lower electronic states, in our DFT code, 3 runs (577 atoms): 31 to 33 s each on one H100.", "HSE06 single point of the host alone in the perfect supercell, with a search for lower electronic states, in our DFT code (576 atoms): 29 s on one H200.", "dielectric-dependent r²SCAN hybrid single point of the defect in the perfect supercell, with a search for lower electronic states, in our DFT code (577 atoms): 41 s on one H100.", "dielectric-dependent r²SCAN hybrid single point of the host alone in the perfect supercell, with a search for lower electronic states, in our DFT code (576 atoms): 36 s on one H200."]}